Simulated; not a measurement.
{"formula": "Hf3TaNi12", "space_group": "P4/mmm", "property": "relaxed structure and formation energy", "method": {"name": "r²SCAN", "program": "dft", "known_error": "On alloys and other crystals with few anions or none in our tests, it missed measured formation enthalpies by 0.05 eV per atom and volumes by 1.5% on average. Its competing phases and elements may have used any of our builds. Put on one zero, their energies agreed within 0.13 meV per atom in nine of ten, but about one magnetic run in fifty ended in another state."}, "notes": ["A learned potential took the relaxation's first steps, and DFT finished it. No distortion of lower symmetry was looked for, except any that an order of spins or orbitals brings, so the crystal may be unstable against one.", "The values with spin–orbit coupling rest on a further run, with no atom moved. All the others leave it out.", "The hull is built from a list of measured and predicted phases of these elements, in the same method. Most of those were relaxed by a learned potential and then loosely by DFT, which in a few left the potential's cell as it was.", "In our tests the cohesive energies of 22 transition metals missed by 0.4 eV per atom on average, and a compound carries its elements' errors in proportion.", "The states at the Fermi level are averaged over about 0.1 eV.", "A label such as Hf1 counts that element's sites, in the structure's order.", "The formation energy is relative to hcp Hf, bcc Ta and ferromagnetic fcc Ni.", "Our list of phases has no other structure of this formula, so none was compared."], "values": {"formation_energy_eV_per_atom": -0.389, "energy_above_hull_meV_per_atom": 72, "cohesive_energy_eV_per_atom": 5.57, "band_gap_eV": 0.0, "states_at_fermi_level_per_eV_per_atom": 0.73, "unenhanced_sommerfeld_coefficient_mJ_per_K2_per_mol_of_atoms": 1.71, "density_g_per_cm3": 11.79, "volume_Å3_per_atom": 12.5, "magnetic_order": "none", "formation_energy_with_spin_orbit_eV_per_atom": -0.398, "band_gap_with_spin_orbit_eV": 0.0, "states_at_fermi_level_with_spin_orbit_per_eV_per_atom": 0.61, "dimensions_of_bonding": 3, "is_polar": false, "nearest_neighbours_Å": {"Ni–Ni": 2.56, "Ta–Ni": 2.56, "Hf–Ni": 2.61}, "neighbours": {"Hf1 and Hf2": "12 Ni at 2.61 to 2.64 Å [cuboctahedron]", "Ta": "12 Ni (8 at 2.56 and 4 at 2.61 Å) [cuboctahedron]", "Ni1, Ni3 and Ni4": "4 Hf at 2.61 to 2.62 Å and 8 Ni at 2.61 to 2.62 Å [cuboctahedron]", "Ni2": "8 Ni at 2.56 Å and 4 Ta at 2.61 Å [cuboctahedron]", "Ni5": "2 Ta at 2.56 Å, 8 Ni (2 at 2.56, 4 at 2.61 and 2 at 2.62 Å) and 2 Hf at 2.64 Å [cuboctahedron]"}, "shortest_distances_of_other_pairs_Å": {"Hf–Ta": 3.66, "Hf–Hf": 3.69, "Ta–Ta": 3.69}, "lowest_mixture_of_other_formulas": [{"formula": "HfNi3", "space_group": "P6_3/mmc", "share_of_atoms": 0.75, "formation_energy_eV_per_atom": -0.501}, {"formula": "TaNi3", "space_group": "I4/mmm", "share_of_atoms": 0.25, "formation_energy_eV_per_atom": -0.341, "structure_is_from": "the Materials Project"}], "energy_above_that_mixture_meV_per_atom": 72}, "structure": {"cell": {"a": 3.688, "c": 14.712}, "sites": [["Hf", "1a", 0, 0, 0], ["Hf", "2g", 0, 0, 0.2513], ["Ta", "1b", 0, 0, 0.5], ["Ni", "1c", 0.5, 0.5, 0], ["Ni", "1d", 0.5, 0.5, 0.5], ["Ni", "2h", 0.5, 0.5, 0.2531], ["Ni", "4i", 0, 0.5, 0.1262], ["Ni", "4i", 0, 0.5, 0.3795]], "relaxed_in": "r²SCAN", "before_relaxation": {"source": "a calculated one from the Alexandria database", "space_group": "P4/mmm", "cell": {"a": 3.727, "c": 14.809}, "sites": [["Hf", "1a", 0, 0, 0], ["Hf", "2g", 0, 0, 0.2515], ["Ta", "1b", 0, 0, 0.5], ["Ni", "1c", 0.5, 0.5, 0], ["Ni", "1d", 0.5, 0.5, 0.5], ["Ni", "2h", 0.5, 0.5, 0.2526], ["Ni", "4i", 0, 0.5, 0.1261], ["Ni", "4i", 0, 0.5, 0.3791]]}}, "notes_on_the_results": {"notes": ["No lower state came from starting with parallel spins."]}, "run_times": {"relaxation_and_ground_state": ["The learned potential PET-OMat, first guess at the structure, which DFT may not use (16 atoms): 7 s on 4 vCPUs (AMD EPYC).", "r²SCAN single point, 4 runs (16 atoms): from 14 s (196 k-points, light settings) to 40 s (50 k-points, spin-polarised) on 4 vCPUs (Intel Xeon), summing to 1.9 min.", "r²SCAN single point (16 atoms, 1,014 k-points): 12 s on 16 vCPUs (AMD EPYC).", "r²SCAN relaxation (16 atoms, 196 k-points, 5 steps): 21 s on 16 vCPUs (Intel Xeon).", "r²SCAN single point with band energies (16 atoms, 256 k-points, bands at 123 k-points): 21 s on 16 vCPUs (Intel Xeon).", "r²SCAN single point with density of states (16 atoms, 98 k-points, 784-point k-mesh for the density of states): 18 s on 16 vCPUs (Intel Xeon).", "r²SCAN+SOC single point with density of states (16 atoms, 98 k-points, 784-point k-mesh for the density of states): 32 s on 16 vCPUs (AMD EPYC).", "Together these used 36 vCPU-minutes."]}}